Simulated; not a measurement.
{"formula": "NaBiMgCl6", "space_group": "P-31c", "property": "spin–orbit splittings at the band edges", "method": {"name": "r²SCAN with spin–orbit coupling", "program": "dft", "known_error": "In our tests on 11 semiconductors with no atom heavier than tellurium, r²SCAN's split-off energies were typically 5% under the measured ones (in Carrier and Wei, arXiv:cond-mat/0403409), while its gaps are usually too narrow, and its spin splittings have had only one test against measurement (Sakano et al., arXiv:1205.3005)."}, "notes": ["The bands, and so the gap, were made self-consistent with spin–orbit coupling, with no atom moved.", "The crystal has an inversion, which with time reversal keeps every level twofold, so no band's spins are split.", "Coordinates of k are in the reciprocal axes of the conventional cell.", "The remaining notes are on the crystal's structure and ground state.", "Without spin–orbit coupling, the gap in r²SCAN+rVV10 of a compound of Pb, Bi or Po can be far wider than the real one, as it is in PbTe and Bi₂Te₃.", "With spin–orbit coupling a gap in r²SCAN+rVV10 is usually too narrow, so it needn't be nearer the real one than the gap without."], "structure": {"cell": {"a": 6.669, "c": 11.983}, "sites": [["Na", "2b", 0, 0, 0], ["Bi", "2c", "1/3", "2/3", 0.25], ["Mg", "2d", "2/3", "1/3", 0.25], ["Cl", "12i", 0.0247, 0.3635, 0.6285]], "relaxed_in": "r²SCAN+rVV10", "starting_structure": "a calculated one from the Alexandria database"}, "values": {"r²SCAN_gap_without_the_coupling_eV": 4.3, "r²SCAN_gap_with_the_coupling_eV": 3.37, "valence_top_at": "near k = (0.33, −0.12, 0.08)", "conduction_bottom_at": "H", "valence_spin_splitting_meV": 0, "valence_spin_splitting_coefficient_α_eV_Å": 0, "conduction_spin_splitting_meV": 0, "conduction_spin_splitting_coefficient_α_eV_Å": 0}, "ground_state": {"method": "r²SCAN+rVV10", "program": "dft", "energy_above_hull_meV_per_atom": 1, "magnetic_order": "none"}, "notes_on_the_results": {"notes": ["Without the coupling, neither edge is a threefold level that lies clear of the other bands, so no split-off energy is given."]}, "run_times": {"this_property": ["r²SCAN single point, 2 runs (18 atoms): 19 s (32 k-points) and 40 s (144 k-points) on 4 vCPUs (Intel Xeon).", "r²SCAN single point with band energies (18 atoms, 32 k-points, bands at 25 k-points): 13 s on 16 vCPUs (Intel Xeon).", "r²SCAN single point with band energies, 2 runs (18 atoms, 32 k-points): 26 s (bands at 6 k-points) and 39 s (bands at 21 k-points) on 4 vCPUs (Intel Xeon).", "r²SCAN+SOC single point with band energies (18 atoms, 32 k-points, with a search for the band edges over many further k-points): 9 s on 16 vCPUs (AMD EPYC).", "Together these used 14 vCPU-minutes."]}}